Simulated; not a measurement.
{"formula": "Sr4Zr3TiO12", "space_group": "P-1", "property": "point defect", "of": {"defect": "Zr on Ti's site"}, "method": {"name": "r²SCAN supercell at one k-point, searched from several starting structures in PBEsol, corrected for its size, and set against HSE06's band edges", "program": "VASP 6.6.1, with our DFT code for the band edges and the permittivity, and pydefect 0.10.1 for the correction", "known_error": "This sort of defect wasn't checked systematically, but donors' levels deeper than 0.1 eV were 0.4 eV from measured ones on average, and anion vacancies' 0.6 eV; formation energies were 0.5 eV off for Schottky and Frenkel pairs, nearly all in halides, and a like calculation of neutral oxygen vacancies was 0.8 eV off."}, "notes": ["Charges from +2 to −2 were calculated, in a supercell of 80 atoms whose images lie 11.5 Å apart. There, at one mean-value k-point, away from Γ, VASP relaxed 15 defect structures with PBEsol, and then, with r²SCAN, the best at each charge that the defect held. A relaxation stops, often at its first step in the second functional, once it is predicted to gain under 4 meV more in the first or 8 meV in the second, and that gain is counted. One that runs out of steps may have up to 50 meV left. The size correction (after Kumagai and Oba) uses a static permittivity of 65 to over 200 by axis.", "Where Zr has a partly filled d or f shell, its levels are less sure, since r²SCAN misplaces such a shell.", "O₂ is taken as no richer than at 1000 K and 1 bar, and all else is at 0 K.", "An electron that might trap itself beside it wasn't sought. This Zr has no valence electron left to give once the defect's charge is 0, so at +2 the further holes are on the host's atoms. Only the nearest neighbours are listed, so longer bonds may be left out. In such a compound of Ti, HSE06's gap may be too wide as well as too narrow, and the levels' depths err with it. The edges' error also passes into the formation energies of charged states, and of those with a shallow or localised carrier.", "The remaining notes are on the crystal's structure and ground state.", "In a wide-gap oxide of Ti, V, Nb, Ta, Mo or W, the gap in r²SCAN is typically 0 to 15% below the measured edge of absorption, by our tests."], "caution": "Some of these results are doubtful; see the notes after them.", "structure": {"cell": {"a": 5.736, "b": 5.742, "c": 8.138, "alpha": 89.94, "beta": 89.97, "gamma": 89.94}, "sites": [["Sr", "2i", 0.0022, 0.4805, 0.7416], ["Sr", "2i", 0.4975, 0.9778, 0.7421], ["Zr", "1a", 0, 0, 0], ["Zr", "1b", 0, 0, 0.5], ["Zr", "1e", 0.5, 0.5, 0], ["Ti", "1h", 0.5, 0.5, 0.5], ["O", "2i", 0.0636, 0.9849, 0.2511], ["O", "2i", 0.2023, 0.7017, 0.9663], ["O", "2i", 0.2417, 0.7264, 0.5309], ["O", "2i", 0.2735, 0.241, 0.5287], ["O", "2i", 0.2985, 0.2022, 0.9694], ["O", "2i", 0.4424, 0.4916, 0.2592]], "relaxed_in": "r²SCAN", "starting_structure": "a calculated one from the Materials Project"}, "values": {"host_band_gap_eV": 4.24, "stable_charges": [0], "further_charges_may_be_stable": true, "transition_levels": [], "formation_energy_with_fermi_level_at_valence_band_top_eV": {"0": -0.26}, "formation_energy_with_fermi_level_in_mid_gap_eV": -0.26}, "ground_state": {"method": "r²SCAN", "program": "our DFT code", "energy_above_hull_meV_per_atom": 14, "magnetic_order": "none"}, "notes_on_the_results": {"notes": ["Its formation energy is below zero at every Fermi level, so either the crystal takes up this defect in bulk, or a competing phase that would limit it isn't listed.", "Aligned by the mean electrostatic potential, HSE06's valence-band top lies 0.73 eV below r²SCAN's, and its conduction-band bottom 0.40 eV above r²SCAN's, whose gap is 3.11 eV with the supercell's settings. Unless it is said below, a deep level stays put while those edges move, so its depth changes by that edge's shift.", "The charges' crossing (+2/0) lies 0.37 eV above the valence-band top.", "At a charge of 0, it has 6 O at 2.08 Å, where Ti had 6 O at 1.99 Å. At a charge of +2, it has 6 O at 1.97 to 2.18 Å, where Ti had 6 O at 1.99 Å, and 2 O atoms have moved 0.7 to 0.8 Å off their sites, and two O have formed a bond of 1.53 Å. At a charge of +1 the defect has the localised hole. 69% of its orbital is on one O, with 14% in all on two more O nearby. The first O's 2 bonds to Zr, of 2.09 Å, lengthen by 0.13 Å, and its 3 bonds to Sr, of 2.51 to 3.20 Å, lengthen by between 0.00 and 0.11 Å.", "These energies put the crystal 14 meV per atom above its competing phases of other formulas, which is within the functional's error, so it is taken as level with them, which narrows the chemical potentials' range or fixes them.", "The following capture's numbers are only for information, and aren't settled, since the energy of one of its two charges isn't. At a charge of +1 the defect can capture an electron from the conduction-band bottom, which frees 3.74 eV. The atoms then move, by 3.0 amu^½ Å in mass-weighted distance, and give 1.19 eV to phonons, so the emission peaks at 2.55 eV. Of that relaxation, 0.39 eV is the correction for the cell's size, mostly for the ions' polarisation beyond it. The motion and its forces are only those within the cell. By the forces that set off that motion, the phonons' mean energy is 51 meV, and so the Huang–Rhys factor is 23. That makes the band 0.58 eV wide at half its height in the cold, and 0.67 eV at 300 K. The two states' parabolas cross 1.4 eV up, which is the classical barrier to capture without light. Any error in HSE06's gap passes into these energies.", "A hole traps itself beside it by 0.50 eV, and in the perfect crystal by 0.68 eV, so the defect hardly binds it, and the energy and levels at a charge of +1 aren't counted. Whether a charge more positive than 0 is stable isn't known, since that turns on an energy that this method can't give.", "These numbers aren't settled, and are only for information. With the Fermi level at the valence-band top, the formation energy came out at −0.99 eV at a charge of +2 and −0.76 eV at +1. A localised carrier's energy is from an orbital of the distorted cell without it, and moves with its band edge from r²SCAN to HSE06. Counted from the valence-band top, the runs put the level (+2/+1) at 0.24 eV and the level (+1/0) at 0.50 eV."]}, "run_times": {"this_property": ["Our DFT code, r²SCAN single point (20 atoms, 36 k-points): 22 s on 4 vCPUs (Intel Xeon Platinum 8488C).", "Our DFT code, HSE06 single point (20 atoms, 24 k-points): 62 s on 16 vCPUs (AMD EPYC).", "Our DFT code, r²SCAN single point with band energies (20 atoms, 64 k-points, bands at 4 k-points): 23 s on 4 vCPUs (Intel Xeon Platinum 8488C).", "Our DFT code, r²SCAN DFPT Γ-point phonons, permittivity and Born charges with their ground state (20 atoms, 36 k-points, further k-points of its own for the field's response): 3.0 min on 4 vCPUs (Intel Xeon 6975P-C).", "Our DFT code, r²SCAN DFPT Γ-point phonons with their ground state (20 atoms, 150 k-points): 2.1 min on 16 vCPUs (AMD EPYC).", "pydefect, finite-size charge corrections, 17 runs: 2 to 5 s each on 4 vCPUs (AMD EPYC), summing to 49 s.", "Its runs, timed or not, include those on the perfect crystal, and any on an element, but not those behind its hull of competing phases."]}}